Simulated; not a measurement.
{"material": "amorphous Si₃₈N₂₉H₂₀C₁₃ at 2.526 g/cm³", "family": "covalent amorphous films", "design": {"base": "Si", "second": "C", "second_percent": 13, "third": "N", "third_percent": 29, "fourth": "H", "fourth_percent": 20, "packing": 95}, "nominal_atomic_percent": {"C": 13.0, "H": 20.0, "N": 29.0, "Si": 38.0}, "method": "One cell of this glass, which learned potentials quenched from the melt and DFT then relaxed. One cell's values scatter about the glass's. Springs hindered gas molecules from forming while it was hot, and where there is Si they also hinder any O from bonding to C or H. The density is an input. So fast a quench leaves far more dangling bonds than a real film has, and the composition may really crystallise or unmix. VASP then calculated the cells in r²SCAN+rVV10 at one k-point, without spin. A cell counts as relaxed if no force is over 0.15 eV/Å. A learned potential proposes how the ions follow a strain or a field, and directions in which it slides are pinned. That can leave one cell's modulus a fifth too high. The moduli are Voigt's averages, an upper bound. Neighbours are counted within 0.4 Å of the sum of their covalent radii but not across four-membered rings, and their means are over the atoms other than hydrogen. The mean bond length averages each kind of bond's median, and leaves out bonds to hydrogen. The formation energy is from the elements' crystals and molecules, whose runs had their own cutoff and k-meshes, with no correction. The electrons' responses are plain r²SCAN's. The spectrum is of independent electrons on a finer mesh, with the empty bands raised by HSE06's shift. The index is at 633 nm, from ε∞ in a finite field, with that spectrum's dispersion. A defect's absorption can pull a cell's index below √ε∞.", "check_against_measurements": {"summary": "Against measurements on deposited films, at their measured densities, this method's mean error, and its root-mean-square error in a change, were: Young's modulus 15% high and 31% (9 cases, and 4 with no value); index 31% high and 76% (10 cases, and 7 with no value); dielectric constant κ 4% low and 23% (13 cases, and 1 with no value). Over amorphous materials of all sorts, they were 1% high and 2% for 50 bond lengths, and 1% high and 13% for 53 coordination numbers. The index did no better than predicting no change. No formation energy or thermal conductivity was compared.", "properties": {"Young's modulus": {"bar": "missed, with an error in a change of 31%, against a bar of 22% and 143% for predicting no change", "least_change_taken_as_resolved": "37%"}, "dielectric constant κ": {"bar": "missed, with an error in a change of 23%, against a bar of 15% and 40% for predicting no change", "least_change_taken_as_resolved": "27%"}, "mean bond length": {"bar": "missed, with an error in a change of 2.7% among films, against a bar of 2% and 22% for predicting no change", "least_change_taken_as_resolved": "4%"}, "mean coordination number": {"bar": "missed, with an error in a change of 13% (15% among films), against a bar of 10% and 69% for predicting no change", "least_change_taken_as_resolved": "17%"}}, "failed": {"refractive index": "an error in a change of 76%, against a bar of 3.5% and 18% for predicting no change"}}, "atoms_in_the_cell": {"C": 15, "H": 23, "N": 35, "Si": 44}, "density_g_per_cm3": 2.526, "youngs_modulus_gpa": 186.178, "mean_coordination": 3.628, "mean_bond_length_angstrom": 1.822, "formation_energy_ev_per_atom": -0.55, "pressure_gpa": -4.593, "static_dielectric_constant": 7.943, "refractive_index": 2.166, "bulk_modulus_gpa": 99.378, "shear_modulus_gpa": 78.374, "electronic_dielectric_constant": 4.471, "hse06_gap_between_levels_at_gamma_ev": 2.897, "failures": [], "structure_from_the_learned_potential": {"cubic_cell_side_angstrom": 10.824, "positions_angstrom": {"C": [[4.939, 8.201, 4.111], [7.319, 6.397, 2.634], [0.9, 1.502, 4.306], [0.626, 9.727, 5.362], [9.671, 8.969, 9.426], [10.451, 3.858, 6.349], [4.449, 5.662, 3.095], [7.382, 9.408, 7.899], [1.713, 7.247, 3.381], [3.502, 6.734, 5.993], [4.607, 4.144, 7.438], [8.656, 1.192, 5.98], [5.393, 4.064, 1.314], [8.351, 4.135, 0.576], [2.279, 1.973, 1.875]], "H": [[7.31, 10.102, 10.606], [3.927, 3.752, 6.667], [8.081, 0.809, 1.403], [9.731, 3.157, 3.725], [6.65, 10.273, 5.491], [8.495, 0.714, 9.148], [9.73, 8.895, 6.693], [5.341, 1.536, 0.355], [8.367, 3.213, 1.176], [8.187, 6.096, 7.787], [0.792, 9.552, 0.378], [2.848, 9.151, 5.222], [10.302, 1.183, 10.286], [7.769, 5.181, 9.083], [10.593, 9.521, 9.176], [10.113, 6.271, 9.566], [2.179, 2.96, 6.329], [10.695, 0.857, 1.378], [0.77, 9.626, 6.443], [1.858, 7.559, 8.018], [2.648, 7.68, 0.168], [1.522, 1.51, 8.276], [1.63, 0.954, 10.324]], "N": [[6.16, 5.841, 5.408], [0.866, 2.289, 8.368], [4.679, 9.426, 7.015], [1.39, 4.149, 3.854], [2.298, 4.906, 1.407], [4.067, 5.636, 10.13], [0.5, 8.788, 0.994], [5.861, 1.213, 7.199], [7.446, 3.642, 6.776], [9.135, 2.978, 8.787], [6.319, 3.114, 9.404], [6.582, 6.543, 0.084], [9.029, 6.564, 7.455], [3.721, 10.716, 0.314], [8.842, 5.392, 4.859], [4.063, 2.797, 3.943], [3.595, 0.563, 5.458], [3.346, 3.006, 10.172], [5.755, 8.886, 1.396], [4.759, 0.205, 2.922], [0.502, 6.653, 5.946], [8.673, 8.418, 1.311], [5.718, 6.83, 8.006], [2.059, 10.273, 2.787], [3.293, 0.675, 8.327], [6.748, 3.559, 4.034], [9.7, 7.803, 3.853], [10.342, 5.493, 2.296], [10.155, 6.37, 10.581], [7.349, 9.772, 3.289], [1.973, 4.955, 7.997], [3.148, 8.097, 0.961], [0.338, 3.594, 0.053], [9.658, 10.639, 3.32], [4.966, 8.454, 9.681]], "Si": [[1.944, 6.473, 7.011], [3.993, 5.347, 1.218], [6.031, 2.937, 7.666], [4.437, 9.104, 0.308], [2.083, 10.783, 4.752], [3.039, 0.958, 9.887], [5.198, 2.914, 10.727], [9.003, 2.826, 7.026], [10.56, 2.467, 9.633], [5.333, 6.737, 9.706], [5.657, 9.501, 2.996], [0.08, 3.26, 4.618], [8.185, 10.134, 9.43], [9.955, 8.043, 0.19], [8.047, 0.51, 2.859], [10.06, 4.907, 0.659], [7.059, 7.737, 1.26], [4.797, 1.241, 4.348], [0.827, 0.848, 2.478], [5.9, 6.596, 3.847], [8.966, 8.292, 7.779], [0.42, 7.881, 4.686], [8.915, 9.045, 2.944], [7.89, 3.838, 9.626], [7.326, 4.602, 5.291], [9.9, 5.687, 6.219], [5.193, 3.917, 3.202], [1.99, 3.366, 0.618], [4.109, 8.501, 5.719], [3.385, 0.445, 1.901], [5.717, 8.616, 8.117], [10.163, 0.29, 4.937], [1.204, 3.546, 7.277], [9.059, 6.221, 3.354], [7.123, 1.861, 4.451], [3.448, 4.477, 8.929], [1.843, 8.543, 2.041], [4.304, 0.319, 7.091], [2.384, 2.779, 3.538], [7.195, 0.087, 6.694], [6.926, 5.186, 1.176], [1.218, 5.483, 2.723], [5.038, 5.877, 6.726], [3.436, 6.846, 4.069]]}}, "structure_relaxed_by_dft": {"cubic_cell_side_angstrom": 10.824, "positions_angstrom": {"C": [[4.943, 8.186, 4.157], [7.35, 6.386, 2.62], [0.433, 1.503, 4.4], [0.725, 9.814, 5.312], [9.635, 8.942, 9.407], [10.438, 3.873, 6.326], [4.488, 5.68, 3.059], [7.392, 9.401, 7.874], [1.743, 7.227, 3.348], [3.504, 6.725, 5.998], [4.603, 4.134, 7.433], [8.564, 1.17, 5.958], [5.445, 4.086, 1.284], [8.374, 4.108, 0.578], [2.262, 1.971, 1.878]], "H": [[7.274, 10.077, 10.598], [3.918, 3.742, 6.665], [7.966, 0.826, 1.44], [9.661, 3.401, 3.674], [6.568, 10.303, 5.504], [8.483, 0.71, 9.169], [9.791, 8.918, 6.67], [5.4, 1.53, 0.321], [8.334, 3.175, 1.161], [8.221, 6.102, 7.81], [0.48, 9.632, 0.597], [2.835, 9.174, 5.282], [10.336, 1.134, 10.264], [7.871, 5.193, 9.076], [10.594, 9.446, 9.212], [10.028, 6.189, 9.545], [2.162, 2.929, 6.275], [10.612, 1.012, 1.429], [0.898, 9.682, 6.394], [1.855, 7.533, 8.051], [2.649, 7.677, 0.077], [1.603, 1.524, 8.293], [1.654, 0.982, 10.389]], "N": [[6.16, 5.807, 5.387], [0.882, 2.259, 8.342], [4.68, 9.428, 7.062], [1.465, 4.044, 3.843], [2.327, 4.897, 1.385], [4.089, 5.625, 10.129], [0.44, 8.666, 0.929], [5.887, 1.206, 7.317], [7.449, 3.643, 6.762], [9.158, 2.952, 8.771], [6.345, 3.165, 9.39], [6.603, 6.54, 0.063], [9.036, 6.593, 7.438], [3.798, 10.729, 0.348], [8.84, 5.448, 4.872], [4.249, 2.845, 3.886], [3.654, 0.712, 5.648], [3.385, 3.017, 10.191], [5.711, 8.844, 1.433], [4.696, 0.16, 3.001], [0.532, 6.659, 5.928], [8.634, 8.407, 1.283], [5.71, 6.817, 7.996], [1.911, 10.243, 2.464], [3.276, 0.665, 8.404], [6.86, 3.547, 4.006], [9.743, 7.79, 3.828], [10.39, 5.464, 2.298], [10.094, 6.307, 10.558], [7.315, 9.71, 3.302], [1.976, 4.927, 7.976], [3.132, 8.072, 0.889], [0.358, 3.567, 0.038], [9.612, 10.554, 3.268], [5.019, 8.449, 9.692]], "Si": [[1.948, 6.466, 7.011], [4.009, 5.349, 1.206], [6.042, 2.947, 7.667], [4.432, 9.1, 0.305], [2.055, 0.62, 4.853], [3.067, 0.937, 9.971], [5.239, 2.92, 10.719], [9.002, 2.813, 7.001], [10.59, 2.433, 9.62], [5.344, 6.728, 9.699], [5.616, 9.48, 3.031], [0.029, 3.284, 4.539], [8.169, 10.12, 9.427], [9.902, 7.977, 0.152], [8.01, 0.447, 2.883], [10.087, 4.859, 0.67], [7.032, 7.734, 1.258], [4.783, 1.257, 4.394], [0.771, 0.838, 2.51], [5.923, 6.604, 3.84], [8.985, 8.316, 7.74], [0.492, 7.931, 4.658], [8.898, 8.988, 2.93], [7.932, 3.838, 9.614], [7.365, 4.608, 5.281], [9.921, 5.71, 6.21], [5.308, 3.945, 3.155], [2.007, 3.338, 0.649], [4.063, 8.537, 5.749], [3.294, 0.395, 1.95], [5.728, 8.6, 8.118], [10.077, 0.232, 4.927], [1.193, 3.523, 7.238], [9.107, 6.209, 3.346], [7.149, 1.843, 4.486], [3.45, 4.47, 8.933], [1.803, 8.534, 1.955], [4.325, 0.329, 7.2], [2.57, 2.649, 3.558], [7.157, 0.09, 6.71], [6.961, 5.191, 1.156], [1.284, 5.414, 2.744], [5.033, 5.865, 6.703], [3.454, 6.857, 4.061]]}}, "run_times": ["melt and quenches on learned NEPs in LAMMPS, and an anneal on PET-MAD-S 1.6, 6 runs (114 to 117 atoms): 5,116 to 7,270 s each on 4 vCPUs (AMD EPYC).", "r²SCAN+rVV10 relaxation in VASP, 6 runs (114 to 117 atoms): 743 to 1,574 s each on 16 vCPUs (AMD EPYC).", "r²SCAN response to a field in VASP, 4 runs (114 to 117 atoms): 590 to 1,457 s each on 16 vCPUs (AMD EPYC, Intel Xeon).", "r²SCAN+rVV10 force constants in VASP, 4 runs (114 to 117 atoms): 581 to 961 s each on 16 vCPUs (AMD EPYC, Intel Xeon).", "r²SCAN+rVV10 elastic constants in VASP, 6 runs (114 to 117 atoms): 637 to 1,759 s each on 16 vCPUs (AMD EPYC, Intel Xeon).", "HSE06 levels in VASP, 4 runs (114 to 117 atoms): 97 to 132 s each on 16 vCPUs (AMD EPYC).", "r²SCAN optical spectrum in VASP, 4 runs (114 to 117 atoms): 334 to 435 s each on 16 vCPUs (AMD EPYC)."]}